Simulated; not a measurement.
{"formula": "BN", "space_group": "F-43m", "property": "a dopant's or impurity's charge states, levels and formation energy", "of": {"defect": "Hf on B's site"}, "series": ["Guests on B's site in BN (F-43m)", "Hf on B's site in different crystals"], "results": {"r²SCAN": {"method": {"name": "r²SCAN supercell at one k-point, searched from several starting structures in PBEsol, corrected for its size, and set against HSE06's band edges, with the energies of the states that are stable or nearly so from a larger supercell of 280 atoms", "program": "VASP 6.6.1 for the supercells and the alignment of the band edges, and our DFT code for the host's permittivities, gap in HSE06 and competing phases, with our own scripts for the search, the relaxations and the size correction", "known_error": "As it's run here, against 33 measured levels of 4d and 5d metals on a site (21 in Si or Ge), this method was 0.18 eV off on average, or 14% of the gap (35% at worst), and mostly too high, where guessing mid-gap is 26% off. Any that it didn't find in the gap (5) count as at its edge. That passed our mark. As it's run here, 16 levels of single donors were 0.12 eV from measured ones on average, or 39% of their mean depth. It gave no value for 4 more, which may be the harder ones. The tests of the method as it's run here weren't blind: the calculation, and our rules for which values count, were refined after results on those cases had been seen, though nothing was fitted to them. With earlier builds and no larger supercell, a blind test missed our pass mark on 20 donors, whose depths were 0.15 eV from measured ones on average (75% of the mean depth). Formation energies were checked only for 8 interstitial 3d metals in Si, and were 0.43 eV (16%) from measured ones on average, and mostly too low.", "formation_energies": "They are VASP's, all raised by 0.08 eV, which is our DFT code's difference from it on single points at a charge of +1, each with its own elements. That is because VASP's PAW files here are lighter."}, "values": {"host_band_gap_in_HSE06_eV": 5.79, "stable_charges": [1, 0], "further_charges_may_be_stable": true, "transition_levels": [{"charges": "+1/0", "above_valence_band_eV": null, "below_conduction_band_eV": null}], "formation_energy_with_fermi_level_at_valence_band_top_eV": {"+1": 6.44, "0": null}, "formation_energy_with_fermi_level_in_mid_gap_eV": 9.34, "growth_for_these_energies": {"favours_the_defect": "most", "chemical_potentials_from_elements_at_0_K_eV": {"Hf": -2.24, "B": -1.04}, "in_equilibrium_with": ["solid HfN from OQMD"]}, "unpaired_electrons": {"+1": 0, "0": 1}}, "bader_charges": {"method": "Bader's partition of r²SCAN's density in our DFT code, on VASP's structures and spins, in units of e. They are usually much smaller than formal charges.", "by_the_cell's_charge": {"+1": {"guest": 2.28, "atom_that_it_replaces": 2.26, "nearest_neighbours": [{"element": "N", "count": 4, "mean_charge": -2.11, "in_the_perfect_crystal": -2.26}]}}}, "second_code": {"method": "Our DFT code repeated the stable states in r²SCAN as single points on VASP's structures and spins, with its own PAW files and its own energies of the elements. It then searched each for a lower electronic state, with the spin free and the atoms held. The structures, the band edges, any change in a larger supercell and any hydrogen-like estimate are taken from the first calculation, so those aren't checked. For a localised carrier only the closed shell at its structure was repeated, since its energy is taken from that.", "formation_energy_from_the_elements_in_mid_gap": {"VASP_eV": 8.06, "dft_eV": 8.13, "difference_as_percent": 1.0}, "search_by_charge": {"+1": "It found no state more than 0.05 eV lower."}}}, "HSE06": {"method": {"name": "HSE06 supercell at one k-point, with the atoms relaxed from where r²SCAN left them after a search in PBEsol, and corrected for its size, with r²SCAN's changes of energy in a larger supercell of 280 atoms", "program": "Our DFT code, after the semilocal runs in VASP 6.6.1, with our own scripts for the search, the relaxations and the size correction", "known_error": "As it's run here, against 33 measured levels of 4d and 5d metals on a site (21 in Si or Ge), this method was 0.12 eV off on average, or 10% of the gap (32% at worst), and mostly too high, where guessing mid-gap is 26% off. Any that it didn't find in the gap (6) count as at its edge. That passed our mark. As it's run here, 19 levels of single donors were 0.10 eV from measured ones on average, or 32% of their mean depth. It gave no value for 1 more, which may be the harder ones. The tests of the method as it's run here weren't blind: the calculation, and our rules for which values count, were refined after results on those cases had been seen, though nothing was fitted to them. With an earlier build of VASP, no larger supercell and the atoms held, a blind test missed our pass mark on 20 donors, whose depths were 0.13 eV from measured ones on average (59% of the mean depth)."}, "values": {"host_band_gap_eV": 5.79, "stable_charges": [1, 0], "further_charges_may_be_stable": true, "transition_levels": [{"charges": "+1/0", "above_valence_band_eV": 5.11, "below_conduction_band_eV": 0.68}], "capture_of_a_carrier": {"charge_before": 0, "captures": "hole", "zero_phonon_line_eV": 5.11, "relaxation_energy_eV": 0.59, "mean_phonon_energy_meV": 101, "huang_rhys_factor": null, "classical_barrier_to_nonradiative_capture_eV": 8.61, "emission_peak_if_radiative_eV": 4.52, "emission_width_at_300_K_eV": 0.59}}, "second_code": {"method": "For a random sample, VASP repeated this study in HSE06 with its own PAW files, from the same structures of r²SCAN's, which it relaxed. It shares the host's gap, the step from the supercell's k-point to the valence-band top, the permittivity and r²SCAN's changes in a larger supercell. It tried only the spins that r²SCAN had, and made no search for a lower state.", "levels_above_valence_band": {"(+1/0)": {"dft_eV": 5.11, "VASP_eV": 5.11, "difference_as_percent_of_the_gap": -0.1}}, "formation_energy_from_the_elements_in_mid_gap": {"dft_eV": 8.36, "VASP_eV": 8.14, "difference_as_percent": -2.6}}}, "DD-RSH-CAM": {"method": {"name": "DD-RSH-CAM supercell at one k-point, with the atoms relaxed from where r²SCAN left them after a search in PBEsol, and corrected for its size, with r²SCAN's changes of energy in a larger supercell of 280 atoms", "program": "Our DFT code, after the semilocal runs in VASP 6.6.1, with our own scripts for the search, the relaxations and the size correction", "known_error": "As it's run here, against 31 measured levels of 4d and 5d metals on a site (21 in Si or Ge), this method was 0.17 eV off on average, or 13% of the gap (32% at worst), and mostly too high, where guessing mid-gap is 25% off. Any that it didn't find in the gap (6) count as at its edge. That passed our mark. It gave no value for 2 more. As it's run here, 20 levels of single donors were 0.15 eV from measured ones on average, or 50% of their mean depth, and mostly too deep. The tests of the method as it's run here weren't blind: the calculation, and our rules for which values count, were refined after results on those cases had been seen, though nothing was fitted to them. With an earlier build of VASP, no larger supercell and the atoms held, a blind test missed our pass mark on 17 donors, whose depths were 0.19 eV from measured ones on average (79% of the mean depth)."}, "values": {"host_band_gap_eV": 6.54, "stable_charges": [1, 0], "further_charges_may_be_stable": true, "transition_levels": [{"charges": "+1/0", "above_valence_band_eV": 5.61, "below_conduction_band_eV": 0.94}], "capture_of_a_carrier": {"charge_before": 0, "captures": "hole", "zero_phonon_line_eV": 5.61, "relaxation_energy_eV": 0.63, "mean_phonon_energy_meV": 104, "huang_rhys_factor": null, "classical_barrier_to_nonradiative_capture_eV": 9.92, "emission_peak_if_radiative_eV": 4.98, "emission_width_at_300_K_eV": 0.61}}, "second_code": {"method": "For a random sample, VASP repeated this study in DD-RSH-CAM with its own PAW files, from the same structures of r²SCAN's, which it relaxed. It shares the host's gap, the step from the supercell's k-point to the valence-band top, the permittivity and r²SCAN's changes in a larger supercell. It tried only the spins that r²SCAN had, and made no search for a lower state.", "levels_above_valence_band": {"(+1/0)": {"dft_eV": 5.61, "VASP_eV": 5.55, "difference_as_percent_of_the_gap": -0.9}}}}}, "agreement": "The functionals r²SCAN, HSE06 and DD-RSH-CAM agree that this defect can turn positive (a donor level), and that it is stable at a charge of +1 and 0. A level counts here however deep it is, and needn't dope the crystal. Further charges may be stable in each. The one level that can be compared is (+1/0): HSE06 and DD-RSH-CAM put it 88% and 86% of the way up their gaps, and differ by 2% of the gap. Levels that aren't settled in r²SCAN are left out of this comparison, and may differ more. These results aren't independent: the hybrids start from r²SCAN's structures and spins, or from each other's, and try no other charge, and r²SCAN takes HSE06's band edges.", "formation_energy_from_the_elements_in_mid_gap": {"about": "The guest comes from its element at 0 K, and any atom that it replaces returns to its own, so no compound limits their chemical potentials. The Fermi level is in the middle of HSE06's gap, and each method has its own lowest charge there. The elements have r²SCAN's structures and magnetic orders in each method, but for weak moments and moves worth under 0.05 eV, and any change that r²SCAN found in a larger supercell is added in each. Unless it's noted otherwise, the r²SCAN and rev-vdW-DF2 values are VASP's, shifted by our DFT code's difference from it on single points in r²SCAN. The HSE06 value comes from the same code and supercells as its levels, with no dispersion forces. The rev-vdW-DF2 value comes from single points in VASP on r²SCAN's structures and spins, at each charge within 0.5 eV of the lowest in r²SCAN. HSE06's and rev-vdW-DF2's formation energies haven't been checked against measurements. HSE06's value rests on elemental Hf, and a hybrid is poorly suited to a metal with partly filled d bands.", "r²SCAN": {"program": "VASP, shifted towards our DFT code", "charge": 1, "energy_eV": 8.13}, "HSE06": {"program": "our DFT code", "charge": 1, "energy_eV": 8.36, "by_charge_with_fermi_level_at_valence_band_top_eV": {"+1": 5.46, "0": 10.57}}, "rev-vdW-DF2": {"program": "VASP, shifted towards our DFT code", "charge": 1, "energy_eV": 8.45}, "agreement": {"on_the_sign": "they agree", "spread_eV": 0.32, "spread_as_percent_of_the_mean_size": 4}}, "explaining_quantities": {"about": "These are for the first supercell, and the charges that came out stable, except those whose energy is only an estimate. Each functional relaxes from the last one's structure, and stops once it's predicted to gain under 8 meV more (16 in r²SCAN, after its first step), so distances may be a few hundredths of an Å off its own minimum, or still the last one's. One k-point can split bonds that should be equal, by as much as 6% for a soft centre in a narrow gap, and so a splitting of that size doesn't show a real distortion. A guest's move off its site may be false too. Orbitals are Kohn–Sham ones at the supercell's one k-point, which misses the band edges, and count from that functional's own valence-band top with no correction for the cell's charge, so they aren't transition levels. The nearest atoms needn't all be bonded.", "host_band_edges_on_r²SCAN's_structure_with_the_mean_potentials_aligned": {"r²SCAN": {"valence_band_top_eV": 0.0, "conduction_band_bottom_eV": 4.98}, "HSE06": {"valence_band_top_eV": -0.7, "conduction_band_bottom_eV": 5.09}}, "host_static_permittivity_in_r²SCAN_principal_values": [6.9, 6.9, 6.9], "r²SCAN": {"moments_and_shares": "within VASP's atomic spheres", "nearest_atoms_of_the_replaced_atom_Å": {"N": [1.56, 1.56, 1.56, 1.56]}, "by_charge": {"+1": {"nearest_atoms_Å": {"N": [1.88, 1.89, 1.89, 1.9]}, "guest_off_its_site_Å": 0.03, "largest_move_of_a_host_atom_Å": 0.34, "the_cell's_moment_μB": 0, "highest_filled_orbital": {"eV": -0.23, "percent_on_the_guest": 1}, "lowest_empty_orbital": {"eV": 4.94, "percent_on_the_guest": 79}}, "0": {"is_settled": false, "nearest_atoms_Å": {"N": [1.87, 1.88, 1.95, 1.96]}, "guest_off_its_site_Å": 0.17, "largest_move_of_a_host_atom_Å": 0.42, "percent_of_the_trapped_carrier_on_the_guest": 76}}}, "HSE06": {"moments_and_shares": "Hirshfeld's and Voronoi's, in our DFT code", "nearest_atoms_of_the_replaced_atom_Å": {"N": [1.56, 1.56, 1.56, 1.56]}, "by_charge": {"+1": {"nearest_atoms_Å": {"N": [1.89, 1.89, 1.9, 1.9]}, "guest_off_its_site_Å": 0.03, "largest_move_of_a_host_atom_Å": 0.34, "the_cell's_moment_μB": 0, "highest_filled_orbital": {"eV": -0.26, "percent_on_the_guest": 1}, "lowest_empty_orbital": {"eV": 5.88, "percent_on_the_guest": 51}}, "0": {"nearest_atoms_Å": {"N": [1.87, 1.88, 1.96, 1.97]}, "guest_off_its_site_Å": 0.19, "largest_move_of_a_host_atom_Å": 0.42, "the_cell's_moment_μB": 1, "moment_on_the_guest_μB": 0.5, "highest_filled_orbital": {"eV": 4.98, "percent_on_the_guest": 44}, "lowest_empty_orbital": {"eV": 6.33, "percent_on_the_guest": 9}}}}, "DD-RSH-CAM": {"moments_and_shares": "Hirshfeld's and Voronoi's, in our DFT code", "nearest_atoms_of_the_replaced_atom_Å": {"N": [1.56, 1.56, 1.56, 1.56]}, "by_charge": {"+1": {"nearest_atoms_Å": {"N": [1.89, 1.89, 1.9, 1.9]}, "guest_off_its_site_Å": 0.03, "largest_move_of_a_host_atom_Å": 0.35, "the_cell's_moment_μB": 0, "highest_filled_orbital": {"eV": -0.28, "percent_on_the_guest": 1}, "lowest_empty_orbital": {"eV": 6.76, "percent_on_the_guest": 49}}, "0": {"nearest_atoms_Å": {"N": [1.88, 1.88, 1.96, 1.97]}, "guest_off_its_site_Å": 0.19, "largest_move_of_a_host_atom_Å": 0.43, "the_cell's_moment_μB": 1, "moment_on_the_guest_μB": 0.51, "highest_filled_orbital": {"eV": 5.08, "percent_on_the_guest": 45}, "lowest_empty_orbital": {"eV": 7.12, "percent_on_the_guest": 8}}}}}, "structure": {"host": {"relaxed_in": "r²SCAN", "relaxed_by": "our DFT code", "cell": {"a": 3.61}, "sites": [["B", "4a", 0, 0, 0], ["N", "4c", 0.25, 0.25, 0.25]], "starting_structure": "a measured one from the Crystallography Open Database"}, "defect_in_r²SCAN": {"supercell_vectors_Å": [[-7.219, 0.0, 7.219], [0.0, 7.219, 7.219], [-7.219, 7.219, 0.0]], "the_16_nearest_atoms_from_the_guest_by_charge_Å": {"+1": [["N", 1.1, 1.1, 1.06], ["N", -1.08, 1.07, -1.12], ["N", -1.1, -1.11, 1.07], ["N", 1.08, -1.08, -1.12], ["B", 0.02, 1.86, 1.84], ["B", 1.87, 0.02, 1.84], ["B", -1.87, -0.03, 1.84], ["B", -0.03, -1.88, 1.84], ["B", -1.87, 1.86, -0.05], ["B", 1.87, 1.86, -0.01], ["B", 1.86, -1.87, -0.05], ["B", -1.87, -1.87, -0.01], ["B", -0.02, 1.86, -1.89], ["B", 1.86, -0.02, -1.89], ["B", -1.86, 0.01, -1.89], ["B", 0.02, -1.87, -1.89]], "0, not settled": [["N", 1.15, 0.95, 1.13], ["N", -1.14, 0.94, -1.16], ["N", -1.07, -1.26, 1.04], ["N", 1.05, -1.26, -1.08], ["B", 0.04, 1.69, 1.87], ["B", -1.88, 1.68, -0.06], ["B", 1.88, 1.69, 0.02], ["B", -0.04, 1.68, -1.9], ["B", -1.84, -0.21, 1.82], ["B", 1.83, -0.21, -1.86], ["B", 1.88, -0.14, 1.86], ["B", -1.87, -0.15, -1.89], ["B", -0.03, -2.02, 1.81], ["B", 1.83, -2.02, -0.05], ["B", -1.83, -2.02, 0.0], ["B", 0.02, -2.02, -1.85]]}}}, "notes": {"on all the methods": ["Charges from +1 to −3 were calculated, in a supercell of 128 atoms whose images lie 10.2 Å apart. There, at one mean-value k-point, away from Γ, VASP relaxed 24 defect structures with PBEsol, and then, with r²SCAN, the best at each charge that the defect held. A relaxation stops, often at its first step in the second functional, once it is predicted to gain under 4 meV more in the first or 8 meV in the second (16 after its first step), and that gain is counted. One that runs out of steps may have up to 50 meV left. The size correction (after Kumagai and Oba) uses a static permittivity of 6.9. Of the structures in PBEsol, 4 began from random distortions, at a charge of +1. Where PBEsol left other forms near the best there, the lowest few were relaxed in r²SCAN too. That stage found no clearly lower state that is counted.", "Only the nearest neighbours are listed, so longer bonds may be left out.", "Every value leaves out spin–orbit coupling, which in r²SCAN hardly changes the host's gap. It is strong in the 5d shell of Hf, so any level or spin that involves that shell is less sure.", "The host was relaxed with its symmetry kept. On a coarser k-mesh that both codes took, VASP's gap with the supercell's PAW files differs from our DFT code's in HSE06 by −0.008 eV (−0.1%), and in DD-RSH-CAM by −0.005 eV (−0.1%).", "DD-RSH-CAM's share of exact exchange comes from the electronic permittivity in r²SCAN, and wasn't made self-consistent. Fitted to the screening in the random-phase approximation on r²SCAN's bands, its inverse range is 1.65 Å⁻¹.", "The search can still miss a lower structure. In 91 settled defects of a random sample, twelve further random starting structures at each charge that they held lowered the least energy at some Fermi level by over 0.1 eV in 11, in r²SCAN's first supercell. The median of those falls was 0.4 eV (17% of the gap), and the largest 1.9 eV. Counting unstable charges too, 27 of 424 states fell by over 0.1 eV. This record's values include no such further random structures.", "To scale any error here, 0.1 eV is 1.7% of this crystal's gap in HSE06. The tests and other runs of ours that the methods' notes cite mostly used earlier builds of the programs."], "on r²SCAN": ["Aligned by the mean electrostatic potential, HSE06's valence-band top lies 0.70 eV below r²SCAN's, and its conduction-band bottom 0.11 eV above r²SCAN's, whose gap is 4.98 eV with the supercell's settings. Unless it is said below, a deep level stays put while those edges move, so its depth changes by that edge's shift.", "With r²SCAN, VASP also relaxed the states that are stable or nearly so in a larger supercell, of 280 atoms whose images lie 13.0 Å apart, and corrected them likewise. That changed their energies by −0.32 eV at +1 and −0.40 eV at 0 with the electron trapped. The results include those changes, while the structures and the relaxation that follows a capture are the first cell's. Any other charge takes the change of the nearest one that was repeated without a trapped carrier. Counting from the valence-band top, the first cell alone gave (+1/0) at 4.74 eV. Not all of that is settled. A still larger cell might move the formation energy by up to as much again, either way.", "It isn't known whether the defect can turn negative.", "At a charge of +1, it has 4 N at 1.89 Å, where B had 4 N at 1.56 Å. At a charge of 0 the defect has the localised electron. 76% of its orbital is on one Hf. The Hf's 16 bonds to N, of 1.88 to 3.02 Å, change by between −0.17 and +0.17 Å.", "The following capture's numbers are only for information, and aren't settled, since the energy of one of its two charges isn't. At a charge of 0 the defect can capture a hole from the valence-band top, which frees 4.65 eV. The atoms then move, by 2.2 amu^½ Å in mass-weighted distance, and give 0.58 eV to phonons, so the emission peaks at 4.07 eV. Of that relaxation, 0.17 eV is the correction for the cell's size, mostly for the ions' polarisation beyond it. The motion and its forces are only those within the cell. By the forces that set off that motion, the phonons' mean energy is 105 meV, and so the Huang–Rhys factor is 5.5. That makes the band 0.58 eV wide at half its height in the cold, and 0.59 eV at 300 K. The two states' parabolas cross 7.1 eV up, which is the classical barrier to capture without light. Any error in HSE06's gap passes into these energies.", "Where Hf has a partly filled d or f shell, its levels are less sure, since r²SCAN misplaces such a shell.", "At a charge of 0 the electron settles deeply on Hf, whose empty levels r²SCAN may put far too low, so that charge's energy and levels aren't settled.", "These numbers aren't settled, and are only for information. With the Fermi level at the valence-band top, the formation energy came out at 11.10 eV at a charge of 0. A localised carrier's energy is from an orbital of the distorted cell without it, and moves with its band edge from r²SCAN to HSE06. Counted from the valence-band top, the runs put the level (+1/0) at 4.66 eV.", "With the Fermi level at the valence-band top, the formation energy is 18.07 eV at a charge of −1. By these runs that charge is never stable, and in a larger cell the defect may not keep it.", "N₂ is taken as no richer than at 1000 K and 1 bar, and all else is at 0 K.", "The supercell's shape and volume were held, and the strain around this Hf reaches its images, so the formation energies may be too high or too low.", "HSE06 often makes so wide a gap too narrow, by a few tenths of an eV or, in the widest, by over 2 eV, so levels may lie further from one edge or both than is given, and one just inside the true gap may be missed. The edges' error also passes into the formation energies of charged states, and of those with a shallow or localised carrier.", "The chemical potentials rest on energies at 0 K in r²SCAN, by our DFT code, of the elements, the host and any competing phases, each relaxed within its symmetry and searched for lower magnetic states in small cells. Those phases were picked from lists of known and predicted crystals by earlier calculations and learned potentials' estimates, so one may have been missed. Unmeasured cells that seem to be only the host with a little of the guest weren't counted.", "The formation energy depends only on the difference between the two chemical potentials, and other pairs may give the same."], "on HSE06": ["Our DFT code then relaxed the perfect cell and six of the defect's structures in HSE06, on the same lattice. The perfect cell's atoms hardly moved. The valence-band top is the perfect cell's highest level, moved by HSE06's step from its k-point to the true top, and the gap of 5.8 eV is HSE06's by our DFT code.", "At each structure's end our DFT code searched for a lower electronic state, with the net spin free. The atoms were held in that search, so it can miss a state that is lower only once they have moved. For the states that count it found none more than 0.03 eV lower.", "With r²SCAN, VASP also relaxed the states that are stable or nearly so in a larger supercell, of 280 atoms whose images lie 13.0 Å apart, and corrected them likewise. That changed their energies by −0.32 eV at +1 and −0.40 eV at 0. HSE06 wasn't run in that cell, and its energies at those charges are given the same changes. Any other charge takes the change of the nearest one that was repeated without a trapped carrier. Where its own electron is spread and not trapped, that state takes the change of the one without it.", "As the Fermi level rises through the gap, the defect's charge goes from +1 to 0. (+1/0) lies 5.11 eV above the valence-band top and 0.68 eV below the conduction-band bottom. No negative state was found to be stable in the gap (but no starting structure put a second electron into the first one's distortion).", "Counting from the valence-band top, the study from r²SCAN's energies, in the same gap, has (+1/0) at 4.65 eV. That study's energy at a charge of 0 isn't plain r²SCAN's, whose self-interaction tends to spread a carrier. The trapped electron's energy is taken from its orbital, as calculated in the same structure without that carrier. Not all of that study's levels are settled.", "At a charge of +1, it has 4 N at 1.89 Å, where B had 4 N at 1.56 Å. At a charge of 0, with one unpaired electron and 50% of the atoms' spin on one Hf, it has 4 N at 1.87 to 1.97 Å, where B had 4 N at 1.56 Å.", "The defect's own relaxation in HSE06 gained 0.00 eV at +1, 0.01 eV at 0 and 0.01 eV at −1. With self-interaction taken out, the study in r²SCAN traps an electron 1.14 eV from the conduction-band bottom, at a charge of 0. Methods can differ by half an eV or more on such a carrier, even on one structure.", "At a charge of 0 the defect can capture a hole from the valence-band top, which frees 5.11 eV. The atoms then move, by 2.4 amu^½ Å in mass-weighted distance, and give 0.59 eV to phonons, so the emission peaks at 4.52 eV. Of that relaxation, 0.16 eV is the correction for the cell's size, mostly for the ions' polarisation beyond it. The motion and its forces are only those within the cell. By the forces that set off that motion, the phonons' mean energy is 101 meV. That makes the band 0.58 eV wide at half its height in the cold, and 0.59 eV at 300 K. The two states' parabolas cross 8.6 eV up, which is the classical barrier to capture without light. Any error in HSE06's gap passes into these energies. Stiff modes rule the phonons' mean energy, and far softer ones the atoms' motion, so that Huang–Rhys factor can't be trusted. This isn't the light of a transition within Hf's own d or f shells, which wasn't calculated. This hybrid's light, as it's calculated here, wasn't checked against measurement.", "Where Hf has a partly filled d or f shell, its levels are less sure, since its starting structures and spins come from semilocal functionals, and a hybrid too can misplace such a shell.", "These further numbers aren't settled. States at a charge of −2 and −3 aren't counted, since a carrier is held only weakly or loosely, and a distortion that wasn't calculated might trap it. If they are counted, then by HSE06's own states, at +1, 0, −1, −2 and −3, the uncounted state at a charge of −3 misses being stable by 3.46 eV, and the uncounted state at a charge of −2 misses being stable by 1.77 eV. The energy of so spread an electron depends on the cell. At its one k-point, the perfect crystal's lowest empty level lies 0.76 eV above the conduction-band bottom, and the electron gains up to 0.17 eV by exchange with itself.", "HSE06 often makes so wide a gap too narrow, by a few tenths of an eV or, in the widest, by over 2 eV, so levels may lie further from one edge or both than is given, and one just inside the true gap may be missed."], "on DD-RSH-CAM": ["Our DFT code then relaxed the perfect cell and seven of the defect's structures in DD-RSH-CAM, on the same lattice. The perfect cell's atoms hardly moved. The valence-band top is the perfect cell's highest level, moved by DD-RSH-CAM's step from its k-point to the true top, and the gap of 6.5 eV is DD-RSH-CAM's by our DFT code. DD-RSH-CAM's share of exact exchange falls from 100% at short range to 22% at long range, which is the inverse of the crystal's electronic permittivity, and is half way between at 0.3 Å.", "At each structure's end our DFT code searched for a lower electronic state, with the net spin free. The atoms were held in that search, so it can miss a state that is lower only once they have moved. For the states that count it found none more than 0.03 eV lower.", "With r²SCAN, VASP also relaxed the states that are stable or nearly so in a larger supercell, of 280 atoms whose images lie 13.0 Å apart, and corrected them likewise. That changed their energies by −0.32 eV at +1 and −0.40 eV at 0. DD-RSH-CAM wasn't run in that cell, and its energies at those charges are given the same changes. Any other charge takes the change of the nearest one that was repeated without a trapped carrier. Where its own electron is spread and not trapped, that state takes the change of the one without it.", "As the Fermi level rises through the gap, the defect's charge goes from +1 to 0. (+1/0) lies 5.61 eV above the valence-band top and 0.94 eV below the conduction-band bottom. No negative state was found to be stable in the gap (but no starting structure put a second electron into the first one's distortion).", "Counting from the valence-band top, the study from r²SCAN's energies, in HSE06's gap of 5.8 eV, has (+1/0) at 4.65 eV. That puts (+1/0) 1.14 eV below HSE06's conduction-band bottom. That study's energy at a charge of 0 isn't plain r²SCAN's, whose self-interaction tends to spread a carrier. The trapped electron's energy is taken from its orbital, as calculated in the same structure without that carrier. Not all of that study's levels are settled.", "At a charge of +1, it has 4 N at 1.90 Å, where B had 4 N at 1.56 Å. At a charge of 0, with one unpaired electron and 51% of the atoms' spin on one Hf, it has 4 N at 1.88 to 1.97 Å, where B had 4 N at 1.56 Å.", "The defect's own relaxation in DD-RSH-CAM gained 0.01 eV at +1, 0.01 eV at 0 and 0.01 eV at −1. With self-interaction taken out, the study in r²SCAN traps an electron 1.14 eV from the conduction-band bottom, at a charge of 0. Methods can differ by half an eV or more on such a carrier, even on one structure.", "At a charge of 0 the defect can capture a hole from the valence-band top, which frees 5.61 eV. The atoms then move, by 2.5 amu^½ Å in mass-weighted distance, and give 0.63 eV to phonons, so the emission peaks at 4.98 eV. Of that relaxation, 0.17 eV is the correction for the cell's size, mostly for the ions' polarisation beyond it. The motion and its forces are only those within the cell. By the forces that set off that motion, the phonons' mean energy is 104 meV. That makes the band 0.60 eV wide at half its height in the cold, and 0.61 eV at 300 K. The two states' parabolas cross 9.9 eV up, which is the classical barrier to capture without light. Any error in DD-RSH-CAM's gap passes into these energies. Stiff modes rule the phonons' mean energy, and far softer ones the atoms' motion, so that Huang–Rhys factor can't be trusted. This isn't the light of a transition within Hf's own d or f shells, which wasn't calculated. This hybrid's light, as it's calculated here, wasn't checked against measurement.", "Where Hf has a partly filled d or f shell, its levels are less sure, since its starting structures and spins come from semilocal functionals, and a hybrid too can misplace such a shell.", "These further numbers aren't settled. States at a charge of −2 and −3 aren't counted, since a carrier is held only weakly or loosely, and a distortion that wasn't calculated might trap it. If they are counted, then by DD-RSH-CAM's own states, at +1, 0, −1, −2 and −3, the uncounted state at a charge of −3 misses being stable by 2.72 eV, and the uncounted state at a charge of −2 misses being stable by 1.31 eV. The energy of so spread an electron depends on the cell. At its one k-point, the perfect crystal's lowest empty level lies 0.79 eV above the conduction-band bottom, and the electron gains up to 0.44 eV by exchange with itself."]}, "run_times": ["HSE06 single point, with a search for lower states, in our DFT code, 2 runs (128 atoms): 215 to 312 s each on 8 vCPUs (AMD EPYC, Intel Xeon).", "HSE06 relaxation, with a search for lower states, in our DFT code, 7 runs (128 atoms): 81 to 4,051 s each on 8 vCPUs (AMD EPYC, Intel Xeon).", "HSE06 band edges of the host in our DFT code (2 atoms): 5 s on 16 vCPUs (AMD EPYC).", "DD-RSH-CAM single point, with a search for lower states, in our DFT code, 2 runs (128 atoms): 271 to 555 s each on 8 vCPUs (AMD EPYC, Intel Xeon).", "DD-RSH-CAM relaxation, with a search for lower states, in our DFT code, 8 runs (128 atoms): 178 to 3,239 s each on 8 vCPUs (AMD EPYC, Intel Xeon).", "DD-RSH-CAM band edges of the host in our DFT code (2 atoms): 8 s on 16 vCPUs (AMD EPYC).", "HSE06 single point of a reference in our DFT code, 2 runs (2 to 12 atoms): 19 to 78 s each on 8 vCPUs (AMD EPYC).", "r²SCAN single point, with a search for lower states, in our DFT code, 3 runs (128 atoms): 38 to 176 s each on 8 vCPUs (AMD EPYC, Intel Xeon).", "r²SCAN single point of a reference in our DFT code, 2 runs (2 to 12 atoms): 3 to 11 s each on 8 vCPUs (AMD EPYC)."]}